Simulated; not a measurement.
{"formula": "La2Bi4O9", "space_group": "P-3c1", "property": "band gap", "method": {"name": "HSE06, without phonons or spin–orbit coupling, but for the values that name the coupling", "program": "dft", "known_error": "In our tests on 56 compounds of Tl, Pb or Bi, HSE06 without spin–orbit coupling missed the measured gap by 0.5 eV on average, and was usually too wide."}, "notes": ["The change that spin–orbit coupling makes to the gap is from HSE06 made self-consistent with it.", "HSE06's band edges weren't searched for again with the coupling, so its gap with that may really be narrower.", "In our tests on 16 gaps under 4 eV, HSE06 with the coupling was 0.2 eV narrower than measured on average, and it can be 1 eV narrower in an ionic crystal."], "caution": "The crystal's structure or ground state is in some doubt; see the notes after the results.", "values": {"band_gap_eV": 3.05, "gap_type": "indirect", "valence_top_at": "Γ", "conduction_bottom_at": "K", "least_direct_gap_eV": 3.36, "least_direct_gap_at": "Γ", "band_gap_with_spin_orbit_eV": 2.7, "least_direct_gap_with_spin_orbit_eV": 2.85}, "structure": {"cell": {"a": 6.259, "c": 14.813}, "sites": [["La", "4c", 0, 0, 0.1339], ["Bi", "4d", "1/3", "2/3", 0.0263], ["Bi", "4d", "1/3", "2/3", 0.3062], ["O", "6f", 0.2822, 0, 0.25], ["O", "12g", 0.0901, 0.3944, 0.9251]], "relaxed_in": "r²SCAN", "starting_structure": "a calculated one from the Alexandria database"}, "ground_state": {"method": "r²SCAN", "program": "dft", "energy_above_hull_meV_per_atom": 111, "band_gap_eV": 2.47, "band_gap_with_spin_orbit_eV": 2.13, "magnetic_order": "none"}, "notes_on_the_results": {"notes": ["The remaining notes are on the crystal's structure and ground state.", "Another structure of this formula, one from the Materials Project in space group C2, lies 53 meV per atom below the crystal.", "The ground state's band edges weren't searched for again with spin–orbit coupling, so its gap with that may be too wide."]}, "run_times": {"this_property": ["HSE06 single point with band energies, 2 runs (30 atoms): 19 s (9 k-points, bands at 1 k-point) and 2.2 min (36 k-points, bands at 3 k-points) on 16 vCPUs.", "HSE06+SOC single point with band energies (30 atoms, 9 k-points, bands at 1 k-point): 82 s on 32 vCPUs (AMD EPYC).", "Together these used 83 vCPU-minutes."]}}